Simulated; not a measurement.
{"formula": "GdSeAt", "space_group": "Pmmn", "property": "refractive index and optical absorption", "method": {"name": "r²SCAN+rVV10 by independent particles, moved to HSE06's gap, without excitons, local fields, phonons or spin–orbit coupling", "program": "dft", "known_error": "We have no test on magnets, and in our tests on 54 other crystals with direct gaps over 1.2 eV, it missed the refractive index measured below the gap by 3% on average."}, "notes": ["In a magnet one shift for all transitions is crude, and those within an ion's own shell, which colour many such crystals, are missing. Local fields would lower the index and the absorption most for light polarised perpendicular to its layers. In our tests on four layered semiconductors, that index less the one within the layers was 0.2 to 0.6 too high, so a large birefringence may be half the real one, and a small one many times too small or of the wrong sign. If p, d or f levels of At form a band edge, spin–orbit coupling mixes them, which can brighten a weak or forbidden transition, though not one that parity forbids. r²SCAN+rVV10 misplaces the f levels of Gd, so the transitions from or to them are unreliable.", "The onsets share the error of HSE06's gap. We have no test against measurement on compounds of Po or At, and in our tests on 56 of Tl, Pb or Bi, HSE06 without spin–orbit coupling missed the measured gap by 0.5 eV on average, and was usually too wide.", "The remaining notes are on the crystal's structure and ground state.", "Nearly all the compounds of At from which the hull is built are copies of like elements' compounds, so a missing competing phase is likelier than usual.", "Spin–orbit coupling, left out unless a result names it, is strong in At. In our r²SCAN tests it raised four astatides' formation energies by 0.2 eV per At atom, lowered KAtF₄'s by as much, and narrowed the astatides' gaps by up to 0.9 eV.", "The gap in r²SCAN+rVV10 is typically 20 to 30% too narrow, by our tests.", "With spin–orbit coupling a gap in r²SCAN+rVV10 is usually too narrow, so it needn't be nearer the real one than the gap without.", "r²SCAN+rVV10 can choose the wrong magnetic order, or give one to a crystal that really has none."], "caution": "Some of these results are doubtful; see the notes after them.", "values": {"refractive_index_at_long_wavelengths": 2.35, "electronic_permittivity": 5.51, "refractive_index_at_589_nm": 2.52, "refractive_index_at_589_nm_by_polarisation": {"along a": 2.59, "along b": 2.52, "along c": 2.44}, "birefringence_at_long_wavelengths": 0.109, "birefringence_at_589_nm": 0.15, "abbe_number": 9.3, "onset_of_direct_absorption_at_1_per_μm_eV": 3.05, "onset_above_band_gap_eV": 0.25, "onset_of_direct_absorption_at_10_per_μm_eV": 3.23, "direct_absorption_at_589_nm_per_μm": 0, "efficiency_of_an_ideal_solar_cell_0.5_μm_thick_by_direct_absorption_percent": 4.1}, "structure": {"origin_choice": 2, "cell": {"a": 4.317, "b": 5.673, "c": 9.204}, "sites": [["Gd", "2a", 0.25, 0.25, 0.1235], ["Se", "2b", 0.25, 0.75, 0.0845], ["At", "2b", 0.25, 0.75, 0.6271]], "relaxed_in": "r²SCAN+rVV10", "starting_structure": "a guess, made by putting other elements into another crystal's structure, with its cell estimated from like compounds, by learned potentials and a fit to DFT's volumes"}, "ground_state": {"method": "r²SCAN+rVV10", "program": "dft", "energy_above_hull_meV_per_atom": 7, "magnetic_order": "antiferromagnetic"}, "notes_on_the_results": {"notes": ["Every transition is moved up by 0.59 eV, which makes the least direct gap 2.84 eV, as in HSE06. The band gap in HSE06 is 2.80 eV, and without phonons nothing is absorbed between the two.", "The transition across r²SCAN+rVV10's least direct gap is weak: its Kane energy 2|p|²/m is 0.02 eV, as a mean over polarisations (0.00 along a, 0.00 along b and 0.05 along c). The first transition at that point whose mean Kane energy is 1 eV or more lies 1.02 eV higher.", "The polarisations' onsets lie close together: their spread, from where one reaches 1 per μm to where all do, is 0.05 eV.", "Up to 10 eV, the mean ε₂, smoothed by 0.1 eV, has peaks of 6.6 at 4.2 eV, 6.4 at 5.8 eV and 6.8 at 7.3 eV.", "Sunlight (AM1.5G) offers 3.1 mA/cm² above the band gap of 2.80 eV, of which a film 500 nm thick on a mirror, with no reflection at its front, absorbs 1.8. With only the radiative loss of a perfect absorber with that gap, a film's efficiency would be 4.1%.", "The order of its spins splits polarisations that the given structure makes alike, so the spread of the onsets is unsure, and the birefringence may owe something to that order.", "Spin–orbit coupling, which is left out, narrows the band gap by an estimated 0.48 eV, and may move the onsets by as much. The Abbe number would be lower, with the edge so near to blue light. A solar cell's efficiency could be far from this one."]}, "run_times": {"this_property": ["HSE06 single point with band energies (12 atoms, 3×3×3 k-mesh, bands at 10 k-points, spin-polarised): 70 s on 16 vCPUs (AMD EPYC).", "r²SCAN+rVV10 single point with independent-particle optics, 2 runs (12 atoms, 108 k-points, spin-polarised): 1.8 min (1 k-point for the optics, 74 empty bands) and 30 min (124 empty bands, k·p interpolation between the k-points) on 16 vCPUs (Intel Xeon).", "Together these used 8.7 vCPU-hours."]}}